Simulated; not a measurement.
{"formula": "K2Si4O9", "space_group": "P6_3/m", "property": "relaxed structure and ground state", "method": {"name": "rev-vdW-DF2", "program": "VASP 6.6.1", "in_general": "The crystal is relaxed with density functional theory in VASP, a plane-wave PAW code, using rev-vdW-DF2, a nonlocal van der Waals functional, with spin. DFT starts from a learned potential's guess (PET-MAD or PET-OMat) where that lies near the starting structure, and from the starting structure too where the guess goes far. A few collinear magnetic orders are tried wherever a moment survives, and the relaxation keeps the starting symmetry unless such an order lowers it. All this is at 0 K, for perfectly ordered crystals, without zero-point energy, spin–orbit coupling or a Hubbard U. VASP gives the energies, forces and stresses, and our own optimiser moves the atoms and the cell, with the stress corrected for the finite cutoff."}, "values": {"volume_Å3_per_atom": 12.17, "density_g_per_cm3": 3.04, "formation_energy_eV_per_atom": -2.753, "band_gap_eV": 4.74, "least_direct_gap_eV": 5.04, "magnetic_order": "none"}, "structure": {"cell": {"a": 6.629, "c": 9.594}, "sites": [["K", "4f", "1/3", "2/3", 0.0572], ["Si", "2b", 0, 0, 0], ["Si", "6h", 0.3644, 0.1291, 0.25], ["O", "6h", 0.488, 0.417, 0.25], ["O", "12i", 0.0175, 0.786, 0.6057]], "relaxed_in": "rev-vdW-DF2", "starting_structure": "a measured one from the Crystallography Open Database", "before_relaxation": {"space_group": "P6_3/m", "cell": {"a": 6.612, "c": 9.51}, "sites": [["K", "4f", "1/3", "2/3", 0.0578], ["Si", "2b", 0, 0, 0], ["Si", "6h", 0.3653, 0.1319, 0.25], ["O", "6h", 0.4915, 0.4181, 0.25], ["O", "12i", 0.023, 0.7909, 0.6061]]}}, "measured": ["Measured at an unlisted temperature: a = 6.612 Å and c = 9.510 Å (Swanson and Prewitt, American Mineralogist 68, 581, 1983; COD 9000877). That crystal was made under high pressure. The relaxed volume is 1.4% larger. In the measured cell, the relaxed fractional coordinates put every atom within 0.04 Å of its measured place."], "notes_on_the_results": {"notes": ["Relaxed K₂Si₄O₉: space group P6_3/m, 30 atoms in the primitive cell, 12.17 Å³ per atom, 3.04 g/cm³", "Neighbours: K has 12 O at 2.77 to 3.32 Å. Si1 has 6 O at 1.79 Å [SiO₆ octahedron]. Si2 has 4 O (2 at 1.61, 1 at 1.66 and 1 at 1.67 Å) [SiO₄ tetrahedron, angles 103 to 119°]. O1 has 2 Si at 1.66 and 1.67 Å (134° apart) and 4 K (2 at 2.98 and 2 at 3.32 Å). O2 has 2 Si at 1.61 and 1.79 Å (140° apart) and 2 K at 2.77 and 3.02 Å. The shortest Si–Si distance is 3.07 Å, K–Si 3.44 Å and K–K 3.70 Å.", "Formation energy: −2.753 eV per atom, from bcc K (space group Im-3m), Si (space group Fd-3m) and O₂ molecules.", "Magnetism: no moments survive from a start with parallel spins.", "Band gap (rev-vdW-DF2): 4.74 eV, indirect, from M to Γ. The least direct gap is 5.04 eV, at Γ."]}, "run_times": {"this_calculation": ["The learned potential PET-MAD, first guess at the structure, which DFT may not use (30 atoms): 11 s on 4 vCPUs (AMD EPYC).", "VASP, rev-vdW-DF2 single point, 2 runs (30 atoms): 86 s (18 k-points, spin-polarised, light settings) and 96 s (100 k-points) on 32 vCPUs.", "The learned potential PET-OMat, finite-difference Hessian to precondition DFT's relaxation (30 atoms): 12 s on 4 vCPUs (Intel Xeon).", "VASP, rev-vdW-DF2 relaxation (30 atoms, 18 k-points, 3 steps): 1.8 min on 32 vCPUs (AMD EPYC).", "VASP, rev-vdW-DF2 single point with band energies (30 atoms, 48 k-points, bands at 84 k-points): 3.9 min on 32 vCPUs (Intel Xeon).", "Together these used 4.7 vCPU-hours."]}}